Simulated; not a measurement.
{"formula": "ScO", "space_group": "Fm-3m", "property": "orbital make-up of the electronic states", "method": {"name": "r²SCAN, with Löwdin's projections of the states", "program": "our DFT code", "known_error": "In our tests on 61 crystals, our DFT code and VASP agreed within 0.05 eV on a centre and 1 point on a share nine times in ten, but another choice of orbitals often changes a share by 10 to 60% of itself, and typically moves a centre by 0.1 eV, or by 0.3 for an early metal's d and 0.7 for a metal's p."}, "notes": ["Our DFT code projects the states on free atoms' orbitals, made orthogonal by Löwdin's method, and our own script averages over energy, so counts and shares are approximate.", "A shell's centre is the mean energy of the middle 80% of its filled states, over all its element's atoms, and its marks are the means around their 10% and 90% points. Its count includes its share of the bonds, so a formally empty shell has one too.", "What a shell has below the lowest energy that is counted, as in the 2s bands of N, O and F, is left out, so its count can be short.", "Energies are from the Fermi level, and states are counted down to −12 eV. A shell may have gaps between its marks, so its centre is a mean and needn't be a level. Weight in a distant band can pull a mark far out, and the centre too.", "Densities of states are of both spins, and are converged to about 5%, except beside narrow peaks and in dips. Those at the Fermi level are averaged over about 0.1 eV, so beside a steep edge they take in its tail.", "The rest of the states lies in shells that aren't named, such as most elements' outer s, or in no orbital, as between the atoms. Most metals' empty p shells aren't projected on, so their neighbours' counts and shares take in part of that weight.", "The d shell of Sc is wide enough to take in part of the neighbours' states, so its weight in the filled states and at the Fermi level can be too high."], "values": {"filled_shells": {"Sc 3d": {"electrons_per_atom": 1.7, "centre_eV": -3.98, "lower_mark_eV": -8.3, "upper_mark_eV": -0.2}, "O 2p": {"electrons_per_atom": 5.0, "centre_eV": -7.47, "lower_mark_eV": -8.6, "upper_mark_eV": -6.6}}, "states_at_the_fermi_level_per_eV_per_atom": 0.45, "mean_states_per_eV_per_atom_in_ranges_from_the_fermi_level": {"−1.5 to 0 eV": 0.27, "−0.3 to 0 eV": 0.39, "0 to 0.3 eV": 0.48, "0 to 1.5 eV": 0.55}, "shares_at_the_fermi_level_percent": {"Sc 3d": 90, "O 2p": 8, "the rest": 2}, "states_at_the_fermi_level_per_eV_per_atom_of_its_element": {"Sc 3d": 0.81, "O 2p": 0.07}}, "structure": {"cell": {"a": 4.444}, "sites": [["Sc", "4a", 0, 0, 0], ["O", "4b", 0.5, 0.5, 0.5]], "relaxed_in": "r²SCAN", "starting_structure": "a calculated one from the Alexandria database"}, "ground_state": {"method": "r²SCAN", "program": "our DFT code", "energy_above_hull_meV_per_atom": 98, "magnetic_order": "none"}, "notes_on_the_results": {"notes": ["Within 1.5 eV of the Fermi level the density of states, per eV and atom and averaged over about 0.1 eV, is highest (0.77) at the upper end of that range. Within 1.5 eV of the Fermi level it is lowest (0.16) at the lower end of that range."]}, "run_times": {"this_property": ["Our DFT code, r²SCAN single point with density of states (2 atoms, 14×14×14 k-mesh, 25×25×25 k-mesh for the density of states): 8 s on 4 vCPUs (Intel Xeon)."]}}